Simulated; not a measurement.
{"formula": "Ti2IrPdCu2Al2", "space_group": "P-4m2", "property": "electric field gradients and quadrupole couplings", "method": {"name": "r²SCAN", "program": "our DFT code", "known_error": "These runs use's own PAW data, which differ from the ground state's."}, "notes": ["The gradients are for atoms at rest. Vzz is the tensor's principal value of largest size. A coupling is the size of eQVzz/h, for the isotope's tabulated quadrupole moment Q (Stone, IAEA, INDC(NDS)-0833, 2021). A site's number counts its element's sites in the structure's order.", "Spin–orbit coupling is left out, which can move the gradients at and beside Ir. In our tests it moved some heavy elements' by next to nothing, and Bi's in Bi₂Se₃ by over half."], "caution": "Some of these results are doubtful; see the notes after them.", "values": {"sites": {"Ti": {"Vzz_1e21_V_per_m2": 1.55, "asymmetry": 0.95, "isotope": "49Ti", "quadrupole_coupling_size_MHz": 9.24, "highest_NQR_line_MHz": 1.79}, "Ir": {"Vzz_1e21_V_per_m2": 2.22, "asymmetry": 0.0, "Vzz_axis": "along c", "isotope": "191Ir", "quadrupole_coupling_size_MHz": 43.8, "highest_NQR_line_MHz": 21.9}, "Pd": {"Vzz_1e21_V_per_m2": -0.73, "asymmetry": 0.0, "isotope": "105Pd", "quadrupole_coupling_size_MHz": 11.6, "highest_NQR_line_MHz": 3.48}, "Cu1": {"Vzz_1e21_V_per_m2": 0.89, "asymmetry": 0.0, "isotope": "63Cu", "quadrupole_coupling_size_MHz": 4.72, "highest_NQR_line_MHz": 2.36}, "Cu2": {"Vzz_1e21_V_per_m2": -0.53, "asymmetry": 0.0, "isotope": "63Cu", "quadrupole_coupling_size_MHz": 2.82, "highest_NQR_line_MHz": 1.41}, "Al": {"Vzz_1e21_V_per_m2": 0.36, "asymmetry": 0.73, "isotope": "27Al", "quadrupole_coupling_size_MHz": 1.26, "highest_NQR_line_MHz": 0.349}}}, "structure": {"cell": {"a": 4.3, "c": 6.088}, "sites": [["Ti", "2g", 0, 0.5, 0.2435], ["Ir", "1a", 0, 0, 0], ["Pd", "1c", 0.5, 0.5, 0.5], ["Cu", "1b", 0.5, 0.5, 0], ["Cu", "1d", 0, 0, 0.5], ["Al", "2g", 0, 0.5, 0.7501]], "relaxed_in": "r²SCAN", "starting_structure": "a calculated one from the Open Quantum Materials Database"}, "ground_state": {"method": "r²SCAN", "program": "our DFT code", "energy_above_hull_meV_per_atom": 25, "magnetic_order": "none"}, "notes_on_the_results": {"notes": ["By Löwdin's projections in our DFT code, Ir's d orbitals hold 8.08 electrons, and dxy + dx²−y² − (dxz + dyz)/2 − dz² is −0.02, with z along the axis of Vzz. These counts move charge from anions to cations, so they compare only between sites with like neighbours, and to about 0.03 electron. A positive imbalance makes Vzz more positive, but uneven p orbitals, which aren't counted, often outweigh it.", "The gradient at Pd is what is left of large parts that cancel. In our repeats of gradients over 0.3 × 10²¹ V/m² that passed our other checks, our DFT code's and VASP's sizes differed by over a quarter at 3 of 36 sites of Pd.", "The gradient at Ir is less sure than the known error says.", "At Ti, Pd, Cu1, Cu2 and Al, a coarser mesh of k-points may change the gradient by up to a quarter, or by 0.04 × 10²¹ V/m² where it is small.", "Where the asymmetry is near 1, Vzz's sign and axis say little."]}, "run_times": {"this_property": ["Our DFT code, r²SCAN single point with electric field gradients (8 atoms, 3,528 k-points): 2.4 min on 4 vCPUs (Intel Xeon).", "Our DFT code, r²SCAN single point with electric field gradients on a coarser k-mesh as a check (8 atoms, 1,694 k-points): 77 s on 4 vCPUs (Intel Xeon).", "Our DFT code, r²SCAN single point (8 atoms, 768 k-points): 34 s on 4 vCPUs (AMD EPYC).", "Together these used 17 vCPU-minutes."]}}